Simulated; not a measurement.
{"film": "amorphous InGaZnO₄ of low density (5.53 g/cm³)", "defect": "one added H", "method": "Plane-wave PAW DFT in VASP 6.6.1, with the potentials In_d, Ga_d_GW, Zn, O and H, at 450 eV, in a periodic amorphous cell of about 72 metal atoms, made self-consistent at the one k-point (¼, ¼, ¼). Each run begins with a rough one in PBEsol, which in a charged cell gives a BRMIX warning, as it starts from neutral atoms. Every run is a single point at a structure that r²SCAN relaxed in our DFT code, in a cell that a learned potential had quenched. A defect's structure is a minimum from a search about one site. It needn't be the lowest there, nor its charge the stable one. The cell has one defect for about 100 O, and a uniform background cancels any charge. Its O are matched to the perfect film's by the least movement, which also names any vacant site, and a distance from the defect is from the nearest of that site and its H. r²SCAN and LAK are meta-GGAs, and HSE06 is a screened hybrid. A quadrupole coupling, as NMR sees it, is C_Q = eQV_zz/h, where V_zz is the largest principal value in size of the electric field gradient at the nucleus, with the atoms at rest and no spin. η is that tensor's asymmetry, from 0 to 1, and near 1 the sign of C_Q means little. Q is 2.85783 for ²H, −25.58 for ¹⁷O, 772 for ¹¹⁵In, 107 for ⁷¹Ga and 122 for ⁶⁷Zn, in mb (Pyykkö, Mol. Phys. 116, 1328, 2018), the last good to 8%. The cores are frozen, so their polarisation is left out. The atoms described are any H, any hydroxyl's O, the nearest metal to any H on metal and, where electrons are trapped, the nearby metal or pair of metals whose spheres gain most s electrons in r²SCAN. Beside an H, those must also match the metals that hold the electrons in our DFT code. If that leaves no O or no metal, the most changed one is added, which is that within 4 Å whose 1s level the defect moves most, up or down. In, Ga and Zn count as bonded to O within 2.65, 2.35 and 2.5 Å, and to H within 2.45, 2.2 and 2.25, and H to O within 1.3.", "film's_making": "The film is modelled by 8 cubic, periodic and stoichiometric cells of 168 atoms, with no surface and no hydrogen of their own. A learned potential cooled each from a melt, at 10 K/ps from 1,900 to 700 K, in a swollen box that it then released, which left it less dense, with wider voids. r²SCAN relaxed the cells to zero pressure, though a cube keeps a shear stress of about 1 GPa, and aged them: it put a vacancy (neutral, and +2) or a proton at each O, or a hydride beside each metal atom, relaxed, undid that and relaxed again, and kept any form that was over 0.04 eV lower with no O–O or metal–metal bond. A wider search can still find lower ones. A sputtered or ALD film isn't made so, and its structure may differ.", "known_errors": "Against PySCF's r²SCAN with all electrons in 11 small molecules, the gradients at In, Ga and Zn were on average 10 to 12% too small with the usual potentials, and 2 to 4% with semicore ones, which free the next s and p shells. With either they were about 4% too small at O, and 3% too large at H. In four cells of amorphous InGaZnO₄, semicore potentials raised In's by 10%, Ga's by 9% and Zn's by 4%. No value here is corrected for that. In five defects' cells with the usual potentials, a cutoff of 600 eV or four k-points moved an element's in r²SCAN by under 1% on average. No larger cell was tried, and no second code has repeated a film.", "lab_check": "Against seven measured couplings of Zn, Ga and O in crystalline oxides and hydroxides, r²SCAN's median miss was 20%, which misses our bar of 15%, LAK's 20% and HSE06's 18%. r²SCAN's were 20 to 26% too small at three Ga, 43% at the one Zn, and up to 17% too large at three O. With semicore potentials, which we tried afterwards, its median miss was 18%. We found none at In or H, or in a film.", "series": "Quadrupole couplings: added H atoms in amorphous InGaZnO₄ of low density (5.53 g/cm³)", "cell": {"name": "cell 1, site 111", "atoms_with_no_defect": "In24 Ga24 Zn24 O96", "side_Å": 13.11, "film's_density_g/cm³": 5.53}, "charge": "−1", "hydrogen_is": "a hydroxyl", "atoms_within_4_Å_of_the_defect_or_described_below,_by_their_numbers_in_this_cell,_xyz_in_Å": "H 168: 0.00 0.00 0.00; O 123: -0.70 -0.06 0.67; Ga 29: 0.06 -0.68 2.32; Zn 55: -1.79 1.65 0.49; O 105: 1.79 -1.13 1.93; O 83: -1.48 1.86 -1.71; O 142: 1.86 0.55 -2.33; O 107: -2.21 -1.17 -1.82; In 12: -1.80 -2.53 0.27; O 137: 1.48 1.89 2.19; O 111: -0.85 -2.31 2.16; Ga 42: -1.97 0.41 -2.70; O 124: -0.76 3.36 0.38; O 101: 2.42 -2.20 -1.48; Zn 69: -0.04 3.27 -1.59; Zn 68: 3.39 0.98 -1.19; O 138: -3.63 0.89 0.32; O 115: -0.43 0.35 3.75; Zn 51: 1.84 -3.06 1.39; In 22: 3.02 0.53 2.34", "about_this_form": ["Its H is bonded as at charge +1, and metals nearby trap the two further electrons. Except in Ga-rich films with no In, such forms nearly always lie over their site's form at +1 in HSE06, even with the Fermi level at the conduction edge.", "The film doesn't go back once this defect is undone, so its changes include a lasting rearrangement."], "nuclei": [{"nucleus": "²H of atom 168", "is": "a hydroxyl's H", "neighbours_(and_how_many_O_each_metal_has)": "nearest O at 0.968 and 2.86 Å; its O has Ga at 1.93 Å (4 O), Zn at 2.03 Å (5 O)", "C_Q_MHz": {"r²SCAN": 0.296, "LAK": 0.296, "HSE06": 0.297}, "η": {"r²SCAN": 0.04, "LAK": 0.04, "HSE06": 0.04}}, {"nucleus": "¹⁷O of atom 123", "is": "a hydroxyl's O", "neighbours_(and_how_many_O_each_metal_has)": "Ga at 1.93 Å (4 O), Zn at 2.03 Å (5 O); H at 0.968 Å", "from_the_defect_Å": 0.97, "in_the_perfect_film": "Ga at 1.85 Å (4 O), Zn at 1.94 Å (5 O), In at 2.13 Å (6 O)", "moved_from_there_Å": 0.21, "in_the_perfect_film_in_r²SCAN": {"C_Q_MHz": 4.62, "η": 0.34}, "C_Q_MHz": {"r²SCAN": -6.73, "LAK": -6.97, "HSE06": -6.74}, "η": {"r²SCAN": 0.57, "LAK": 0.5, "HSE06": 0.59}}, {"nucleus": "¹¹⁵In of atom 12", "is": "a metal with a share of the trapped electrons", "neighbours": "O at 2.13, 2.14 and 2.53 Å; nearest metal Ga at 2.77 Å", "from_the_defect_Å": 3.12, "in_the_perfect_film": "O at 2.11, 2.13, 2.14, 2.24, 2.28 and 2.32 Å; nearest metal Ga at 3.02 Å", "moved_from_there_Å": 0.62, "s_electrons_gained_in_r²SCAN": 0.22, "in_the_perfect_film_in_r²SCAN": {"C_Q_MHz": -158, "η": 0.35}, "C_Q_MHz": {"r²SCAN": 380, "LAK": 381, "HSE06": 403}, "η": {"r²SCAN": 0.65, "LAK": 0.71, "HSE06": 0.68}}], "other_atoms_within_4_Å": {"columns": "the atom (and its neighbours), its distance from the defect in Å, C_Q in MHz in the perfect film in r²SCAN, the same here in r²SCAN, LAK and HSE06, and η here in r²SCAN", "rows": ["Ga 29 (4 O) 2.42 14.0 -19.6 -19.7 -20.4 0.82", "Zn 55 (5 O) 2.48 14.9 -17.2 -17.7 -17.7 0.15", "O 105 (InGaZn, was In2GaZn) 2.86 2.92 4.70 4.27 4.95 0.19", "O 83 (InGaZn2) 2.93 2.28 -2.36 -2.16 -2.46 0.87", "O 142 (In2Zn) 3.03 4.22 4.04 3.73 4.25 0.88", "O 107 (InGaZn2) 3.10 2.95 4.12 3.78 4.25 0.55", "O 137 (In3) 3.25 -3.32 3.40 3.05 3.67 0.98", "O 111 (InGa2) 3.27 4.49 5.51 5.17 5.68 0.20", "Ga 42 (4 O) 3.37 19.6 15.5 15.6 16.3 0.75", "O 124 (In2Zn2) 3.46 2.42 2.27 2.19 2.38 0.51", "O 101 (InGaZn) 3.59 4.01 4.42 4.10 4.59 0.08", "Zn 69 (5 O) 3.64 28.1 25.2 25.9 25.3 0.16", "Zn 68 (4 O, was 5 O) 3.72 15.8 -20.8 -21.1 -21.8 0.93", "O 138 (GaZn3) 3.75 -2.42 -2.27 -2.21 -2.37 0.64", "O 115 (InGa2) 3.79 4.22 5.25 4.89 5.43 0.76", "Zn 51 (4 O) 3.83 -14.0 16.6 16.9 16.7 0.41", "In 22 (5 O) 3.86 -283 -248 -247 -262 0.74"]}, "run_times": ["r²SCAN ground state, with core levels and field gradients, in VASP, 2 runs (168 to 169 atoms): 723 to 1,008 s each on 16 vCPUs (AMD EPYC, Intel Xeon).", "LAK ground state, with core levels and field gradients, in VASP (169 atoms): 758 s on 16 vCPUs (Intel Xeon).", "HSE06 ground state, with core levels and field gradients, in VASP (169 atoms): 3,241 s on 16 vCPUs (AMD EPYC)."]}